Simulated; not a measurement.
{"material": "amorphous SiO₂/largely crystalline HfO₂ with an oxide layer of 50% Sc and 50% Sr", "family": "dipole layers between amorphous silica and largely crystalline hafnia", "design": {"dopant": "Sr", "codopant": "Sc", "share": 50}, "added_cations_1e14_per_cm2": {"Sc": 3.63, "Sr": 3.63}, "method": "Learned potentials made this structure. NEP89 quenched the two films, and PET-MAD relaxed them, and then, with every mass set to 25 u, melted the middle of the stack at 5000 K, held it at 3200 K for 4.5 ps, cooled it to 1400 K in 9 ps and then to 100 K, and relaxed it. r²SCAN at 500 eV (PAW, Γ point, dipole correction) then relaxed it for up to 12 steps, towards 0.12 eV/Å. Atoms tagged 0 stayed where the potentials put them, and those tagged 2 moved as one body. The undoped stacks' and crystalline oxides' values were calculated beforehand in the DFT code, with the same PAW files. A threshold shift is the vacuum step of a blank, which is the same stack with a layer of HfO₂, less this stack's.", "check_against_measurements": "This method missed its check: for six elements, differences between mean shifts were 0.32 V off, where 0.25 was allowed and predicting no change gives 0.44. That supports a large change's direction, and not its size. The other quantities are unchecked. Measured with Sc alone, in other stacks: −0.05 V for a whole film of its oxide, with fixed charge taken out (Adachi et al., ECS Transactions 11(4), 157, 2007). Measured with Sr alone, in other stacks: the most negative of five caps of unknown dose (Kirsch et al., Applied Physics Letters, 2008), whose shifts were 0.25 to 0.6 V in size (Sivasubramani et al., VLSI Symposium 2007).", "limits": "There is no silicon channel, gate metal or fixed charge, and the layer was put at the interface by hand. The potentials have no explicit long-range electrostatics. PET-MAD's energies favour large dipoles more than r²SCAN's do, so it probably exaggerates differences between layers. The slab's free faces can set its gap. The melt's height is fixed by an assumed volume for each oxide, which the added thickness mostly repeats.", "note": "This is one small glass. Its step scatters from glass to glass by 0.6 to 1.2 V, depending on the layer, so only the mean of many is a prediction. A state's shares are as the DFT code divides it among the atoms, and another division would give other shares.", "zero_of_the_shifts": "The blank only adds HfO₂ to HfO₂, which should shift nothing, yet its vacuum step lies 0.26 ± 0.05 V from that of the stack with no layer, for an unknown cause. So the zero of these shifts is unsure by about that much, and those from the blank were mostly more negative than the measured ones.", "threshold_shift_of_all_cells_V": {"mean": -0.715, "standard_error": 0.079, "cells": 128, "mean_from_the_stack_with_no_layer": -0.45}, "r2SCAN": {"vacuum_step_hafnia_less_silica_eV": 2.002, "slab_gap_eV": 3.155, "highest_filled_state_shares": {"Si": 0.0, "O": 0.96, "Hf": 0.04, "Sc": 0.0, "Sr": 0.0}, "lowest_empty_state_shares": {"Si": 0.26, "O": 0.69, "Hf": 0.0, "Sc": 0.01, "Sr": 0.04}, "threshold_shift_V": -2.398, "largest_force_left_eV_per_angstrom": 0.111, "dopants": {"Sc": {"effective_coordination_number": 5.22, "oxygen_bond_angstrom": 2.105, "share_of_its_oxygens_on_Si": 0.53, "share_of_its_oxygens_on_Hf": 0.59}, "Sr": {"effective_coordination_number": 5.5, "oxygen_bond_angstrom": 2.555, "share_of_its_oxygens_on_Si": 0.55, "share_of_its_oxygens_on_Hf": 0.65}}, "Si_O_Si_bridges": 40, "oxygens_on_one_Si": 16, "O_O_bonds": 0}, "structure_from_the_learned_potentials": {"cell_angstrom": [10.5, 10.5, 30.0], "elements": "Si O O Si Si Si Si O O Si Si O Si O O O O O O Si O O Si O O O O Si O Si O Si O O O O O O Si O O O Si O Si O Si Si O Si O Si Si O O Si O O O O O O O Si O Si O O O O O O O O O O Hf O O O O O O Hf Hf O Hf Hf Hf Hf O Hf O O Hf Hf Hf O O O O O O Hf Hf O O O O O O O Hf O O Hf O O O O O Hf O Hf O O O O O O O Hf O Hf O Hf Hf O O O Hf O Hf Hf O Sc Sr O Sc Sr O Sc O O O Sr O Sr Sc O O O", "tags": "111001111100101010001101100110101000101010111000011100101001101101110101111211211211111112111211211121221121112122111221211122121221121121112211111111111111111111", "positions_angstrom": [[3.251, 10.076, 11.138], [3.387, 3.262, 10.907], [2.643, 4.402, 12.958], [3.596, 3.694, 6.67], [5.059, 10.08, 8.49], [9.468, 3.172, 11.812], [3.313, 4.914, 11.445], [1.79, 0.225, 10.857], [4.679, 5.142, 10.46], [9.225, 8.535, 12.739], [6.963, 6.134, 8.258], [6.933, 4.547, 8.548], [0.191, 0.287, 11.13], [4.485, 0.013, 5.28], [9.198, 3.483, 13.346], [4.47, 0.942, 7.794], [4.175, 0.414, 12.096], [0.477, 1.61, 7.937], [4.698, 9.013, 7.343], [1.615, 8.083, 7.129], [10.06, 7.198, 12.773], [10.288, 5.897, 9.381], [4.222, 6.594, 6.623], [4.402, 8.238, 14.058], [8.19, 3.415, 10.816], [10.227, 4.294, 7.28], [6.672, 10.283, 8.657], [3.43, 5.434, 13.969], [7.121, 3.427, 15.151], [5.058, 1.201, 6.277], [0.029, 4.388, 11.472], [3.952, 9.093, 5.879], [9.932, 10.432, 9.743], [4.401, 7.62, 5.343], [2.312, 8.982, 5.92], [0.42, 6.954, 7.057], [2.894, 2.454, 15.835], [8.428, 6.353, 7.555], [4.496, 3.662, 9.759], [5.656, 6.439, 7.366], [8.046, 8.448, 11.572], [4.059, 3.789, 8.218], [4.25, 7.895, 12.526], [3.003, 8.586, 11.758], [7.286, 3.274, 9.485], [4.502, 2.638, 5.826], [7.608, 0.792, 7.758], [0.862, 3.185, 7.754], [8.03, 2.126, 8.629], [6.949, 7.226, 11.3], [0.898, 0.903, 15.099], [0.826, 4.949, 10.166], [9.959, 5.845, 7.796], [2.048, 3.235, 6.654], [10.198, 1.775, 11.516], [10.395, 0.1, 8.191], [6.961, 6.92, 9.695], [1.39, 3.783, 9.181], [3.802, 5.15, 6.022], [4.244, 9.839, 9.83], [7.266, 9.632, 18.323], [8.996, 0.065, 7.329], [0.715, 8.501, 15.304], [7.032, 1.827, 14.815], [0.916, 9.347, 7.93], [1.504, 1.751, 16.345], [5.818, 2.697, 9.946], [3.912, 6.265, 12.553], [6.688, 1.162, 6.442], [2.103, 5.73, 10.727], [2.917, 7.122, 7.538], [7.073, 6.037, 12.354], [3.905, 10.111, 20.753], [8.56, 1.263, 15.018], [2.745, 6.355, 15.068], [6.834, 0.218, 24.72], [6.425, 3.071, 18.518], [9.385, 9.986, 19.992], [8.763, 5.995, 23.08], [1.503, 3.485, 20.085], [3.643, 10.177, 15.483], [10.028, 3.954, 22.339], [6.166, 4.924, 17.773], [8.666, 0.893, 18.649], [0.181, 4.064, 18.7], [10.074, 5.456, 19.876], [2.459, 10.126, 19.265], [5.774, 5.948, 19.846], [0.32, 2.315, 21.395], [5.361, 5.795, 23.59], [9.294, 7.599, 20.956], [5.64, 2.351, 21.776], [7.506, 6.583, 18.956], [3.674, 9.386, 23.548], [5.851, 9.992, 19.928], [10.424, 5.867, 21.786], [7.7, 7.573, 22.374], [4.054, 2.319, 20.646], [5.988, 1.071, 15.853], [1.557, 5.548, 17.956], [6.746, 4.796, 24.564], [9.35, 4.828, 17.258], [0.466, 7.496, 22.844], [5.594, 9.837, 23.529], [2.834, 6.964, 19.284], [6.851, 8.403, 20.611], [7.507, 2.661, 22.63], [6.252, 6.15, 21.799], [4.65, 2.687, 17.846], [3.484, 7.463, 21.142], [2.085, 2.458, 22.465], [1.452, 8.499, 19.729], [2.838, 0.53, 22.292], [6.159, 7.865, 23.7], [6.762, 1.312, 19.623], [8.581, 8.274, 19.106], [2.107, 0.806, 17.569], [6.479, 0.25, 21.912], [4.719, 4.082, 22.566], [6.4, 6.688, 15.642], [3.607, 6.526, 24.092], [3.046, 3.985, 21.342], [9.187, 7.52, 17.255], [9.897, 10.129, 15.358], [8.642, 9.252, 22.991], [9.986, 0.786, 22.435], [9.652, 10.378, 17.235], [8.998, 2.382, 24.669], [4.702, 7.293, 18.751], [1.934, 5.621, 22.057], [4.554, 1.272, 23.116], [4.203, 1.025, 16.864], [4.455, 10.228, 18.336], [8.276, 0.91, 23.55], [9.72, 2.364, 19.63], [10.295, 9.296, 21.761], [8.4, 4.037, 23.765], [8.059, 2.464, 17.502], [1.474, 0.7, 20.564], [6.344, 3.949, 20.273], [2.557, 7.654, 22.848], [1.552, 9.585, 22.596], [2.692, 8.453, 15.5], [7.738, 6.039, 16.999], [3.791, 5.12, 19.742], [10.01, 5.412, 13.557], [6.508, 0.188, 11.509], [8.539, 9.05, 14.136], [6.692, 5.284, 14.232], [3.791, 4.741, 17.004], [0.392, 2.764, 16.908], [0.412, 6.424, 16.52], [4.682, 4.608, 14.519], [2.572, 8.011, 17.362], [6.411, 1.587, 13.35], [3.897, 2.178, 13.569], [8.547, 5.532, 14.968], [6.24, 9.054, 15.591], [9.231, 3.468, 15.695], [0.49, 4.981, 15.145], [5.589, 8.125, 11.636], [10.188, 9.811, 12.307]]}, "structure_after_r2SCAN": {"cell_angstrom": [10.5, 10.5, 30.0], "elements": "Si O O Si Si Si Si O O Si Si O Si O O O O O O Si O O Si O O O O Si O Si O Si O O O O O O Si O O O Si O Si O Si Si O Si O Si Si O O Si O O O O O O O Si O Si O O O O O O O O O O Hf O O O O O O Hf Hf O Hf Hf Hf Hf O Hf O O Hf Hf Hf O O O O O O Hf Hf O O O O O O O Hf O O Hf O O O O O Hf O Hf O O O O O O O Hf O Hf O Hf Hf O O O Hf O Hf Hf O Sc Sr O Sc Sr O Sc O O O Sr O Sr Sc O O O", "tags": "111001111100101010001101100110101000101010111000011100101001101101110101111211211211111112111211211121221121112122111221211122121221121121112211111111111111111111", "positions_angstrom": [[3.367, 10.176, 11.13], [3.412, 3.368, 10.915], [2.79, 4.535, 12.974], [3.596, 3.694, 6.67], [5.059, 10.08, 8.49], [9.546, 3.199, 11.787], [3.385, 5.041, 11.448], [1.891, 0.288, 10.814], [4.726, 5.219, 10.414], [9.419, 8.532, 12.731], [6.963, 6.134, 8.258], [6.933, 4.547, 8.548], [0.299, 0.323, 11.107], [4.485, 0.013, 5.28], [9.305, 3.543, 13.305], [4.47, 0.942, 7.794], [4.372, 0.615, 11.89], [0.477, 1.61, 7.937], [4.698, 9.013, 7.343], [1.615, 8.083, 7.129], [10.263, 7.2, 12.686], [10.324, 5.912, 9.367], [4.222, 6.594, 6.623], [4.697, 8.297, 14.103], [8.275, 3.444, 10.775], [10.227, 4.294, 7.28], [6.672, 10.283, 8.657], [3.604, 5.566, 13.978], [7.355, 3.444, 15.166], [5.058, 1.201, 6.277], [0.127, 4.393, 11.437], [3.952, 9.093, 5.879], [9.987, 10.45, 9.747], [4.401, 7.62, 5.343], [2.312, 8.982, 5.92], [0.42, 6.954, 7.057], [3.241, 2.6, 15.763], [8.428, 6.353, 7.555], [4.521, 3.715, 9.767], [5.656, 6.439, 7.366], [8.205, 8.456, 11.578], [4.059, 3.789, 8.218], [4.439, 8.005, 12.577], [3.166, 8.777, 11.934], [7.311, 3.291, 9.497], [4.502, 2.638, 5.826], [7.608, 0.792, 7.758], [0.862, 3.185, 7.754], [8.03, 2.126, 8.629], [7.079, 7.264, 11.294], [1.25, 0.987, 15.012], [0.891, 4.988, 10.148], [9.959, 5.845, 7.796], [2.048, 3.235, 6.654], [10.264, 1.797, 11.484], [10.395, 0.1, 8.191], [7.023, 6.948, 9.677], [1.39, 3.783, 9.181], [3.802, 5.15, 6.022], [4.203, 9.75, 9.772], [7.784, 9.722, 18.277], [8.996, 0.065, 7.329], [1.09, 8.598, 15.259], [7.34, 1.857, 14.751], [0.916, 9.347, 7.93], [1.887, 1.824, 16.259], [5.839, 2.745, 9.958], [3.99, 6.404, 12.524], [6.688, 1.162, 6.442], [2.156, 5.801, 10.685], [2.917, 7.122, 7.538], [7.199, 6.064, 12.325], [4.476, 10.154, 20.609], [8.894, 1.344, 14.91], [3.02, 6.509, 15.131], [7.472, 0.297, 24.607], [6.893, 3.132, 18.465], [9.973, 10.085, 19.872], [9.402, 6.074, 22.967], [2.114, 3.579, 19.961], [3.915, 10.421, 15.312], [10.666, 4.033, 22.225], [6.747, 4.987, 17.758], [9.232, 1.025, 18.609], [0.767, 4.169, 18.613], [10.614, 5.519, 19.786], [3.025, 10.151, 19.123], [6.31, 6.033, 19.801], [0.942, 2.386, 21.288], [5.999, 5.874, 23.476], [9.902, 7.686, 20.837], [6.281, 2.468, 21.702], [7.993, 6.738, 18.871], [4.312, 9.465, 23.435], [6.43, 10.119, 19.889], [11.044, 5.946, 21.687], [8.338, 7.652, 22.26], [4.72, 2.394, 20.514], [6.386, 1.014, 15.788], [2.105, 5.708, 17.842], [7.384, 4.875, 24.45], [9.879, 4.932, 17.181], [1.104, 7.575, 22.731], [6.232, 9.916, 23.416], [3.397, 7.041, 19.235], [7.397, 8.512, 20.545], [8.146, 2.74, 22.517], [6.92, 6.21, 21.7], [5.144, 2.841, 17.667], [4.244, 7.466, 21.036], [2.724, 2.537, 22.351], [2.042, 8.543, 19.811], [3.476, 0.609, 22.179], [6.797, 7.944, 23.587], [7.375, 1.43, 19.569], [9.139, 8.366, 19.028], [2.534, 0.917, 17.497], [7.117, 0.329, 21.799], [5.358, 4.161, 22.453], [6.734, 6.685, 15.679], [4.245, 6.605, 23.978], [3.659, 4.046, 21.238], [9.703, 7.596, 17.166], [10.224, 10.211, 15.259], [9.28, 9.331, 22.878], [10.624, 0.865, 22.322], [10.088, 10.483, 17.126], [9.636, 2.461, 24.556], [5.211, 7.304, 18.482], [2.572, 5.7, 21.944], [5.192, 1.351, 23.003], [4.598, 1.202, 16.755], [5.03, 10.382, 18.174], [8.914, 0.99, 23.437], [10.303, 2.477, 19.544], [10.948, 9.377, 21.635], [9.038, 4.116, 23.652], [8.539, 2.57, 17.425], [2.076, 0.769, 20.439], [6.914, 4.066, 20.193], [3.195, 7.732, 22.734], [2.19, 9.664, 22.483], [3.042, 8.686, 15.495], [8.245, 6.123, 16.945], [4.36, 5.19, 19.624], [10.25, 5.412, 13.498], [6.718, 0.166, 11.607], [8.838, 9.05, 14.149], [6.967, 5.309, 14.251], [4.424, 4.97, 16.935], [0.768, 2.822, 16.834], [0.881, 6.454, 16.372], [4.913, 4.753, 14.405], [3.1, 8.452, 17.425], [6.67, 1.712, 13.286], [4.132, 2.284, 13.507], [8.855, 5.524, 14.94], [6.381, 8.984, 16.279], [9.527, 3.463, 15.722], [0.854, 5.029, 14.988], [5.727, 8.193, 11.601], [10.364, 9.823, 12.275]]}, "run_times": ["melt and quench of 2 cells with the learned potential PET-MAD, 64 runs (162 atoms): 1,805 to 4,701 s each on 4 vCPUs (AMD EPYC, Intel Xeon).", "r²SCAN relaxation, 128 runs (162 atoms): 118 to 1,779 s each on 16 vCPUs (AMD EPYC, Intel Xeon).", "HSE06 single point, 4 runs (162 atoms): 430 to 992 s each on 16 vCPUs (AMD EPYC, Intel Xeon)."]}